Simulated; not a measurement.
{"formula": "Ta8Mn", "space_group": "I4/mmm", "property": "optical response and colour of a metal", "method": {"name": "r²SCAN", "program": "dft", "known_error": "In our tests on 21 metals, its reflectance near 633 nm missed the measured one by 4 percentage points in the median, but by 19 to 28 in copper, TiN and AuAl₂, and in an earlier test by 38 in VN."}, "notes": ["The spectrum is that of independent particles, without local fields or spin–orbit coupling. The free electrons' damping isn't calculated, but taken as 0.1 eV. The transitions between bands are smeared by 0.1 eV, and their lifetimes, which would smooth peaks and dips, are left out.", "A reflectance is a flat surface's at normal incidence, and the colour is that of its mirror reflection in daylight. They and ε are means over polarisations. The film is free-standing and has that mean ε, and the sunlight is AM1.5G. The sphere is far smaller than the wavelength, and a value for a range is a mean over photon energy.", "These are the figures of the magnetic order that is given, and can change much with that order. The plasma energy and colour can be far off if the moments are false.", "The lowest plasmon is taken as the first energy at which ε₁ rises through zero with an ε₂ under 2, or under 5 if that zero is sharp. The strongest peak of energy loss can lie far higher. Over 8 eV ε₁ often grazes zero, so the plasmon can be many eV wide, and another zero could have counted. Its energy hasn't been tested against measurement.", "The remaining notes are on the crystal's structure and ground state.", "r²SCAN can give a metal moments that are too large, or that the real one lacks, and can choose the wrong order."], "structure": {"cell": {"a": 9.731, "c": 3.324}, "sites": [["Ta", "8h", 0.3359, 0.3359, 0], ["Ta", "8i", 0.3311, 0, 0], ["Mn", "2a", 0, 0, 0]], "relaxed_in": "r²SCAN", "starting_structure": "a calculated one from the Alexandria database"}, "values": {"unscreened_plasma_energy_of_free_electrons_eV": 5.63, "least_unscreened_plasma_energy_over_polarisations_eV": 4.97, "polarisation_of_plasmon_and_onset": "along c", "lowest_plasmon_eV": 21.41, "interband_onset_eV": null, "reflectance_percent": {"450 nm": 48, "550 nm": 50, "633 nm": 56, "650 nm": 58}, "permittivity_at_633_nm": {"ε1": -4.8, "ε2": 15}, "interband_ε2": {"0.5 eV": 99, "0.75 eV": 47, "1 eV": 34, "1.25 eV": 24, "1.5 eV": 19, "2 eV": 14, "3 eV": 16, "5 eV": 14}, "plasmonic_quality_−ε1/ε2_at_633_nm": 0.32, "colour_CIELAB": {"L*": 76, "a*": 3, "b*": 2, "C*": 4}, "sunlight_absorbed_by_an_opaque_piece_percent": 34, "daylight_through_a_10_nm_film_percent": 29, "width_of_hyperbolic_range_eV": 0.0, "absorption_of_a_small_sphere_in_water_um2_per_um3": {"400 to 700 nm": 16, "700 to 1350 nm": 4.5}, "mean_interband_ε2_from_800_to_2500_nm": 38}, "ground_state": {"method": "r²SCAN", "program": "dft", "energy_above_hull_meV_per_atom": 62, "magnetic_order": "ferromagnetic"}, "notes_on_the_results": {"notes": ["The free electrons' plasma energy is 5.63 eV (5.0 across c and 6.7 along c). The plasmon is given for light polarised along c, where the crystal conducts best. That polarisation's ε₁ first rises through zero at 2.33 eV, but with an ε₂ of 14 that is too damped to count as a plasmon. The lowest zero that is sharp, or has little loss, is the plasmon at 21.41 eV.", "Up to 8 eV, the mean ε₂ of the transitions between bands has a local peak of 17 at 5.5 eV. For light polarised along c, the ε₂ of the transitions between bands is already over 1 at 0.3 eV, the lowest energy that is looked at, so no onset is given. A clear window, in which it stays under 1 just above the plasmon, is looked for only where the plasmon lies under 5 eV.", "The absorption of a small sphere of it in water has no strong, clear peak between 0.5 and 5 eV, but rises to 32 μm² per μm³ by 5 eV. The sphere's plasmon needs ε₁ near −3.5 and a small ε₂.", "From 3.07 eV to 3.45 eV, ε₁ is negative for one polarisation and positive for another, and that is the widest of several such stretches. But to count as hyperbolic it has to be larger in size than ε₂ in both, and no such range is 0.05 eV wide. Within that stretch it comes nearest at 3.32 eV, where ε is −0.77 + 14i across c and 1.1 + 16i along c."]}, "run_times": {"this_property": ["r²SCAN single point with independent-particle optics (9 atoms, 648 k-points, 155 bands, k·p interpolation between the k-points, spin-polarised): 81 s on 16 vCPUs (AMD EPYC)."]}}